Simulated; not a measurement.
{"formula": "NaBa4Sb3O12", "space_group": "Im-3m", "property": "Mössbauer parameters", "of": {"nucleus": "121Sb"}, "method": {"name": "r²SCAN", "program": "dft", "known_error": "In our tests its isomer shifts missed 16 measured ones by 0.5 mm/s on average, and its quadrupole couplings missed 83 measured ones of various elements, three of them Sb's, by 10% in the median."}, "notes": ["The parameters are for atoms at rest. Velocities are for the γ ray of 37.13 keV. The coupling is eQVzz, for the ground level's tabulated quadrupole moment Q of −543 mb (Stone, IAEA, INDC(NDS)-0833, 2021).", "The isomer shift is against InSb, from the density at the nucleus by a straight line that is fitted to the measured shifts of 16 sites. In our tests that line put InSb itself at +0.47 mm/s, and not at zero. How well it ranks similar crystals hasn't been tested.", "Spin–orbit coupling is left out, which can move the gradients at and beside Sb. In our tests it moved some heavy elements' by next to nothing, and Bi's in Bi₂Se₃ by over half.", "The remaining notes are on the crystal's structure and ground state.", "The gap in r²SCAN is typically 20 to 30% too narrow, by our tests."], "structure": {"cell": {"a": 8.3}, "sites": [["Na", "2a", 0, 0, 0], ["Ba", "8c", 0.25, 0.25, 0.25], ["Sb", "6b", 0, 0.5, 0.5], ["O", "12d", 0.25, 0, 0.5], ["O", "12e", 0.2724, 0, 0]], "relaxed_in": "r²SCAN", "starting_structure": "a measured one from the Crystallography Open Database"}, "values": {"sites": {"Sb": {"isomer_shift_mm_per_s": 6.97, "quadrupole_coupling_mm_per_s": 14.46, "Vzz_1e21_V_per_m2": -33.0, "asymmetry": 0, "Vzz_axis": "along ⟨100⟩ (towards a neighbouring O)"}}}, "ground_state": {"method": "r²SCAN", "program": "dft", "energy_above_hull_meV_per_atom": 0, "magnetic_order": "none"}, "notes_on_the_results": {"notes": ["By Löwdin's projections, Sb's valence shell holds 0.97 s and 1.78 p electrons, of which the p orbital along the axis of Vzz holds 0.60 electrons, and the two across it 0.59 each on average. These counts move charge from anions to cations, so they compare only between sites with like neighbours, and to about 0.03 electron. In our tests an imbalance of under 0.2 electron followed the gradient poorly. In a few test crystals an s electron was worth about −19 mm/s of shift, and a p electron +1."]}, "run_times": {"this_property": ["r²SCAN single point with electric field gradients (20 atoms, 6×6×6 k-mesh): 12 s on 4 vCPUs (AMD EPYC).", "r²SCAN single point (20 atoms, 6×6×6 k-mesh): 17 s on 4 vCPUs (AMD EPYC).", "Together these used 1.9 vCPU-minutes."]}}